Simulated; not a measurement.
{"formula": "Y2Ru4IrB4", "space_group": "Fmmm", "property": "Mössbauer parameters", "of": {"nucleus": "99Ru"}, "method": {"name": "r²SCAN", "program": "dft", "known_error": "In our tests its isomer shifts missed 11 measured ones by 0.06 mm/s on average, of a range of 1.9."}, "notes": ["The parameters are for atoms at rest. Velocities are for the γ ray of 89.4 keV. The coupling is eQVzz, for the excited level's tabulated quadrupole moment Q of +231 mb (Stone, IAEA, INDC(NDS)-0833, 2021). A site's number counts its element's sites in the structure's order.", "The isomer shift is against Ru metal, from the density at the nucleus by a straight line that is fitted to the measured shifts of 11 sites. Four of those are complex ions, which we calculated in salts of our own choice. We haven't compared this nucleus's calculated couplings with measured ones.", "Spin–orbit coupling is left out, which can move the gradients at and beside Ir. In our tests it moved some heavy elements' by next to nothing, and Bi's in Bi₂Se₃ by over half."], "structure": {"cell": {"a": 5.492, "b": 9.496, "c": 11.534}, "sites": [["Y", "8i", 0, 0, 0.3599], ["Ru", "8e", 0.25, 0.25, 0], ["Ru", "8f", 0.25, 0.25, 0.25], ["Ir", "4a", 0, 0, 0], ["B", "16m", 0, 0.1651, 0.1316]], "relaxed_in": "r²SCAN", "starting_structure": "a calculated one from the Open Quantum Materials Database"}, "values": {"sites": {"Ru1": {"isomer_shift_mm_per_s": -0.25, "quadrupole_coupling_mm_per_s": 0.54, "Vzz_1e21_V_per_m2": 6.96, "asymmetry": 0.11, "Vzz_axis": "at 89° to its shortest bond (to B)"}, "Ru2": {"isomer_shift_mm_per_s": -0.01, "quadrupole_coupling_mm_per_s": 0.97, "Vzz_1e21_V_per_m2": 12.6, "asymmetry": 0.56, "Vzz_axis": "along b"}}, "mean_isomer_shift_mm_per_s": -0.13}, "ground_state": {"method": "r²SCAN", "program": "dft", "energy_above_hull_meV_per_atom": 13, "magnetic_order": "none"}, "notes_on_the_results": {"notes": ["By Löwdin's projections, Ru1's d orbitals hold 7.26 electrons, and dxy + dx²−y² − (dxz + dyz)/2 − dz² is −0.32, with z along the axis of Vzz; Ru2's d orbitals hold 7.32 electrons, and dxy + dx²−y² − (dxz + dyz)/2 − dz² is −0.33, with z along the axis of Vzz. These counts move charge from anions to cations, so they compare only between sites with like neighbours, and to about 0.03 electron. A positive imbalance makes Vzz more positive, but uneven p orbitals, which aren't counted, often outweigh it."]}, "run_times": {"this_property": ["r²SCAN single point with electric field gradients, 2 runs (11 atoms): 10 s (9×9×9 k-mesh) and 11 s (1,372 k-points) on 16 vCPUs (AMD EPYC).", "r²SCAN single point (11 atoms, 9×9×9 k-mesh): 11 s on 16 vCPUs (AMD EPYC).", "Together these used 8.5 vCPU-minutes."]}}